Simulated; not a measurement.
{"formula": "Rh2Si", "space_group": "Pnma", "property": "relaxed structure and ground state", "method": {"name": "r²SCAN", "program": "ABINIT 10.8.3", "in_general": "The crystal is relaxed with density functional theory in ABINIT, a plane-wave PAW code, using r²SCAN, a meta-GGA functional, with spin. DFT starts from a learned potential's guess (PET-MAD or PET-OMat) where that lies near the starting structure, and from the starting structure too where the guess goes far. A few collinear magnetic orders are tried wherever a moment survives, and the relaxation keeps the starting symmetry unless such an order lowers it. All this is at 0 K, for perfectly ordered crystals, without zero-point energy, spin–orbit coupling, a Hubbard U or long-range dispersion forces. ABINIT's PAW files are the JTH set, which was made with PBE."}, "values": {"volume_Å3_per_atom": 13.17, "density_g_per_cm3": 9.83, "formation_energy_eV_per_atom": -0.744, "band_gap_eV": 0.0, "magnetic_order": "none"}, "structure": {"cell": {"a": 5.47, "b": 3.925, "c": 7.361}, "sites": [["Rh", "4c", 0.0268, 0.25, 0.1956], ["Rh", "4c", 0.158, 0.25, 0.57], ["Si", "4c", 0.2238, 0.25, 0.8935]], "relaxed_in": "r²SCAN", "starting_structure": "a calculated one from the Materials Project", "before_relaxation": {"space_group": "Pnma", "cell": {"a": 5.457, "b": 3.926, "c": 7.376}, "sites": [["Rh", "4c", 0.027, 0.25, 0.1964], ["Rh", "4c", 0.159, 0.25, 0.5699], ["Si", "4c", 0.2232, 0.25, 0.8937]]}}, "notes_on_the_results": {"notes": ["Relaxed Rh₂Si: space group Pnma, 12 atoms in the primitive cell, 13.17 Å³ per atom, 9.83 g/cm³", "Neighbours: Rh1 has 5 Si (1 at 2.47, 2 at 2.48 and 2 at 2.80 Å) and 8 Rh at 2.77 to 2.85 Å. Rh2 has 4 Si (1 at 2.39, 1 at 2.41 and 2 at 2.44 Å) and 8 Rh at 2.77 to 2.85 Å. Si has 9 Rh (7 at 2.39 to 2.48 and 2 at 2.80 Å). The shortest Si–Si distance is 3.46 Å.", "Formation energy: −0.744 eV per atom, from fcc Rh (space group Fm-3m) and Si (space group Fd-3m).", "Magnetism: no moments. No lower state came from starting with parallel or opposed spins. The first, coarse run had moments, which died in the relaxation.", "Band gap (r²SCAN): none, so it is a metal. The density of states at the Fermi level, averaged over about 0.1 eV, is 0.77 per eV per atom."]}, "run_times": {"this_calculation": ["ABINIT, r²SCAN single point, 9 runs (12 atoms): from 3.3 min (36 k-points, spin-polarised, light settings) to 13 min (144 k-points, spin-polarised, light settings) on 16 vCPUs, summing to 72 min.", "The learned potential PET-OMat, finite-difference Hessian to precondition DFT's relaxation, 2 runs (12 atoms): 7 to 8 s each on 4 vCPUs (Intel Xeon).", "ABINIT, r²SCAN relaxation, 2 runs (12 atoms, 120 k-points, spin-polarised, 3 steps): 17 to 18 min each on 16 vCPUs (Intel Xeon).", "ABINIT, r²SCAN single point with band energies (12 atoms, 280 k-points, bands at 148 k-points): 39 min on 16 vCPUs (Intel Xeon).", "Together these used 39 vCPU-hours."]}}